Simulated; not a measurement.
{"property": "capture of carriers at a defect's level", "host": "monoclinic HfO₂", "formula": "HfO2", "space_group": "P2_1/c", "defect": "C on a site of O next to Ta on a site of Hf", "symbol": "C_O–Ta_Hf", "level": "(-1/-2)", "lies_on": "site 1 of O's 2 kinds (4 Hf at a mean 2.20 Å in the crystal)", "series": ["Capture at the levels of C_O–Ta_Hf in monoclinic HfO₂", "Capture at the (-1/-2) level of C_O in monoclinic HfO₂, alone and with a neighbouring defect", "Capture at the (-1/-2) level of Ta_Hf in monoclinic HfO₂, alone and with a neighbouring defect"], "method": "Every value is calculated by DFT, and not measured, in our plane-wave PAW DFT code. Each is under its method's name: the screened hybrid HSE06; DD-r²SCAN, which is r²SCAN with a share of 1/ε∞ = 0.22 of unscreened exact exchange; the middle-range hybrid HISS; or plain r²SCAN, whose gap is too narrow. The cell has 144 sites, on r²SCAN's lattice, with one mean-value k-point and smooth cutoffs centred on 510 eV (HSE06 and HISS) and 540 eV (DD-r²SCAN and r²SCAN). Each charge's start came from a search of many sites, shapes and spins in r²SCAN and HSE06, on an earlier build. HSE06 relaxed those starts. To find two states that a downhill path joins, one charge's structure is then given the other charge and relaxed. Each method relaxed both states at those spins, and followed each along the line through the minima, with closed shells kept unpolarised. Lower electronic states were searched for at both minima's structures, and not at the other points. The points take a looser SCF tolerance than the default, which moved a test's energy by under 0.2 meV. Where the carrier leaves its orbital on the defect, the difference of the two curves is extended as a straight line. Levels have Kumagai and Oba's correction (Phys. Rev. B 89, 195205), and count from that method's own band edges. The ions beyond the cell are added, as a second vibration that a point charge displaces, to the relaxation energies, Huang–Rhys factors, light, barriers and cross-sections. Cross-sections follow Alkauskas, Yan and Van de Walle (Phys. Rev. B 90, 075202), on each method's anharmonic curves. All take HSE06's electron–phonon coupling with the bands within 26 meV of the edge, uncorrected for the cell's charge, and a point charge's Sommerfeld factor at HSE06's harmonic mean mass. That analysis is by our own code. There is no spin–orbit coupling, dispersion term, vibrational entropy or narrowing of the gap by vibrations.", "lab_check": {"result": "This kind missed most of the marks that were set before it was compared with measurements. Only its levels passed. The figures are HSE06's, mostly for Si, Ge and GaN, and no gate oxide or silicon nitride was checked.", "levels": "Passed in HSE06 and DD-r²SCAN, and missed in the other two. 55 of 57 were found, and missed by 0.13 eV on average (10% of the gap), and by up to 0.67. DD-r²SCAN's missed by 0.13, HISS's by 0.18 and r²SCAN's by 0.28. Differences within a host missed by 0.14 eV, which is 90% of their mean size, though those over 0.2 eV had the right sign in 93% of pairs. The only three in oxides (Ga₂O₃ and ZnO) were all about 0.4 eV too shallow (34 to 71% of their depth). HSE06's gaps of GaN and AlN are 8% too narrow, and the other hybrids' 5 to 16% too wide. Oxides' gaps may be further off.", "relaxation_energies": "Missed. 20 were too large by 0.17 eV on average (53% of the measured mean), as an offset and not a factor, and the other hybrids' were larger still. In GaN about 0.07 eV of that comes from how the measured ones are defined. Changes within a host were good to 28%, and those over 0.1 eV had the right sign in 96% of pairs. Ten phonon energies were 37% too low, largely as they leave out the ions beyond the cell.", "light": "Missed. All 16 energies were too low, by 0.45 eV on average (17%; DD-r²SCAN's missed by 12% and HISS's by 11%) and by up to 1.3 in ZnO, though changes over 0.2 eV within a host all had the right sign. Ten widths in GaN were within 11% on average, but their order was unreliable.", "cross_sections": "Missed badly. 30 of 44 got a value. The 16 that release under three times their relaxation energy were off by a median factor of 10, and by up to 10⁵. The other 14 were off by a median factor of about 6,000, and by up to 10¹⁰ or more, nearly all too low, as were all 7 at attractive centres.", "barriers": "Missed. The cross-sections' own had a value for only 11, which missed by 0.02 eV on average, or as much as their size. Of the 16 classical barriers on the curves, 8 were under 0.1 eV, and the rest were 0.12 to 2.3 eV. So a high barrier or a small cross-section here doesn't show that the real capture is slow."}, "known_error": "A random sample, of 69 levels of 25 defects, was repeated in HSE06 in a cell about twice as large, at one k-point. In gaps over 2 eV the levels moved by 0.3% of the gap on average, the relaxation energies by 1.5% of their mean and the barriers by 5% of theirs. In narrower gaps those were 1.3%, 7% and 27%, the last mostly in a few cases. Cross-sections typically moved under twofold, but at worst by over 10⁵ (in Ge). By the later, fuller set of those repeats, about one in nine distances between the minima, and one in seven Huang–Rhys factors, moved by 10% or more. Searching 26 crossings in all coordinates changed their barriers by about 20% of their mean, and lowered 5 by over 0.1 eV. In a small cell, VASP's HSE06 repeated 172 sums of the two relaxation energies to 0.3% of their mean in the wider gaps, and to 0.5% in the narrower. In one more it ended in another electronic state, and was 55% higher. A barrier that rests on an extended curve is rough. Searching 61 defects again, with three times the random moves, found a lower state at 7 of their 183 stable charges (4%).", "definitions": "Q is the mass-weighted distance along the straight line from the higher charge's minimum (x = 0) to the lower's (x = 1). A charge's relaxation energy is its energy at the other's structure above its own minimum. Its phonon energy is from the cell's curvature along Q about that minimum, and its Huang–Rhys factor counts the phonons in its relaxation. A barrier on the curves is the least classical energy at which the two states meet, with the carrier at its band's edge. Tunnelling or a crossing off the line can make a real activation energy far lower, and a repulsive centre's field adds to it. Marcus's is (released − λ)²/4λ, for the mean relaxation energy λ, where the two are within twofold. A capture is inverted if it releases more than the final charge's relaxation energy. Light's energies are vertical ones, between the level and that band's edge. They're given where they lie in the gap and both charges keep the carrier on the defect, and don't show that it glows. A width is at half height, for a Gaussian. It takes one vibration along the line for all those in the cell, and so is narrower than they would give wherever soft and stiff ones both take part. A cross-section is for direct capture by many phonons alone, into one final structure, and is the coefficient over √(3kT/m), with the density-of-states mass. It leaves out capture through excited or hydrogen-like states, other vibrations, Auger capture and light, so a real one can be far larger. The carrier is taken to be in its band, though many oxides trap holes by themselves. A host's atom between the sites, with an empty site beside it, has sometimes just swung aside by about 1 Å, with its bonds whole. A small v is a vacancy.", "notes_with_values_in_HSE06_unless_they_name_another_method": ["In this host HSE06 traps a hole with no defect, about 0.11 eV from its band's edge. So a defect binds one only by as much as its level is deeper than that.", "Some of these results are doubtful; see the notes after them."], "band_gap_eV": {"HSE06": 5.72, "DD-r²SCAN": 6.58, "HISS": 6.58, "r²SCAN": 4.59}, "level_above_valence_band_eV": {"HSE06": 5.54, "DD-r²SCAN": 5.98, "HISS": 6.16, "r²SCAN": 4.73}, "distance_between_the_minima_u½Å": {"HSE06": 1.5, "DD-r²SCAN": 1.49, "HISS": 1.47, "r²SCAN": 1.36}, "longest_move_of_an_atom_Å": {"HSE06": 0.13, "DD-r²SCAN": 0.13, "HISS": 0.13, "r²SCAN": 0.11}, "part_of_each_relaxation_energy_from_ions_beyond_the_cell_eV": 0.28, "states": [{"charge": -1, "net_spin_μB": 0, "structure_in_HSE06": "One C lies on a 4-fold site of O, with 1 Ta at 1.95 Å, 3 Hf at 2.17 to 2.22 Å and 4 O at 2.62 to 2.74 Å. One Ta lies on a 7-fold site of Hf, with 1 C at 1.95 Å and 6 O at 2.01 to 2.27 Å. Those two atoms are 1.95 Å apart.", "relaxation_energy_eV": {"HSE06": 0.76, "DD-r²SCAN": 0.82, "HISS": 0.86, "r²SCAN": 0.62}, "phonon_energy_meV": {"HSE06": 43, "DD-r²SCAN": 46, "HISS": 48, "r²SCAN": 39}, "Huang_Rhys_factor": {"HSE06": 15.0, "DD-r²SCAN": 15.0, "HISS": 15.0, "r²SCAN": 12.0}}, {"charge": -2, "net_spin_μB": 1, "structure_in_HSE06": "One C lies on a 4-fold site of O, with 1 Ta at 2.03 Å, 3 Hf at 2.14 to 2.19 Å and 4 O at 2.65 to 2.74 Å. One Ta lies on a 7-fold site of Hf, with 1 C at 2.03 Å and 6 O at 2.07 to 2.28 Å. Those two atoms are 2.03 Å apart.", "relaxation_is_a_rough_one_from_an_extended_curve_in": "HSE06 and r²SCAN", "relaxation_energy_eV": {"HSE06": 0.67, "DD-r²SCAN": 0.74, "HISS": 0.8, "r²SCAN": 0.51}, "phonon_energy_meV": {"HSE06": 39, "DD-r²SCAN": 43, "HISS": 45, "r²SCAN": 32}, "Huang_Rhys_factor": {"HSE06": 13.0, "DD-r²SCAN": 14.0, "HISS": 15.0, "r²SCAN": 10.0}}], "electron_capture": {"reaction": "C_O–Ta_Hf(-1) + e⁻ → C_O–Ta_Hf(-2)", "centre": "repulsive", "energy_released_eV": {"HSE06": 0.17, "DD-r²SCAN": 0.6, "HISS": 0.42, "r²SCAN": -0.14}, "barrier_on_the_curves_eV": {"DD-r²SCAN": 0.01, "HISS": 0.05}, "Marcus's_barrier_eV": {"HSE06": 0.1, "DD-r²SCAN": 0.01, "HISS": 0.05, "r²SCAN": 0.22}, "absorbed_light_that_frees_the_carrier_eV": {"HSE06": 0.93, "DD-r²SCAN": 1.41, "HISS": 1.28, "r²SCAN": 0.47}, "direct_multiphonon_cross_section_at_300_K_cm²": {"HSE06": 1.6e-17, "DD-r²SCAN": 5e-16, "HISS": 1e-16, "r²SCAN": 6e-20}, "its_range_among_the_hybrids_in_decades": 1.5, "in_HSE06": {"coupling_eV_per_u½Å": 0.1, "coupling_taken_at": "C_O–Ta_Hf(-2)", "Sommerfeld_factor_at_300_K": 0.009, "coefficient_at_300_K_cm³_per_s": 1.5e-10, "cross_section_cm²": {"150 K": 1.7e-18, "450 K": 5.6e-17}, "its_activation_energy_near_300_K_eV": 0.08}}, "hole_capture": {"reaction": "C_O–Ta_Hf(-2) + h⁺ → C_O–Ta_Hf(-1)", "centre": "attractive", "energy_released_eV": {"HSE06": 5.54, "DD-r²SCAN": 5.98, "HISS": 6.16, "r²SCAN": 4.73}, "barrier_on_the_curves_eV": {"HSE06": "over 2.5", "DD-r²SCAN": "over 2.5", "HISS": "over 2.5", "r²SCAN": "over 2.5"}, "Marcus's_barrier_eV": {"HSE06": "over 2.5", "DD-r²SCAN": "over 2.5", "HISS": "over 2.5", "r²SCAN": "over 2.5"}, "emitted_light_eV": {"HSE06": 4.79, "DD-r²SCAN": 5.17, "HISS": 5.29, "r²SCAN": 4.11}, "its_width_at_0_K_eV": {"HSE06": 0.5, "DD-r²SCAN": 0.51, "HISS": 0.53, "r²SCAN": 0.46}, "doubts_on_the_cross_section": "In HSE06 the capture releases over three times its relaxation energy, where one vibration gives far too little, and other routes usually take over. The coupling along the line is very weak, as it is where symmetry forbids it, so other vibrations, or a band just past the edge, may carry the capture. An attractive centre often captures much faster through its hydrogen-like states.", "direct_multiphonon_cross_section_at_300_K_cm²": {"HSE06": "under 1e-24", "DD-r²SCAN": "under 1e-24", "HISS": "under 1e-24", "r²SCAN": "under 1e-24"}, "in_HSE06": {"coupling_eV_per_u½Å": 0.0018, "coupling_taken_at": "C_O–Ta_Hf(-2)", "Sommerfeld_factor_at_300_K": 30.0}}, "agreement_between_methods": {"the_level_lies": {"in the gap's upper half": "HSE06, DD-r²SCAN and HISS", "outside the gap": "r²SCAN"}, "the_lower_barrier_on_the_curves_is": {"the electron's": "HSE06, DD-r²SCAN, HISS and r²SCAN"}, "the_electron's_capture_is": {"not inverted": "HSE06, DD-r²SCAN, HISS and r²SCAN"}, "the_hole's_capture_is": {"inverted": "HSE06, DD-r²SCAN, HISS and r²SCAN"}, "range_of_λ_among_the_hybrids_as_percent_of_its_mean": 15}, "atoms_in_HSE06": {"orbital_that_takes_the_carrier": "By Löwdin's projections at x = 0.5 and one k-point, which can make like atoms differ, it has 55% on Ta1 (mostly d) and 5% on Hf3 (mostly d), and 4% on the half of the atoms that is furthest from the defect.", "bonds_and_near_distances_that_change_most_Å_from_-1_to_-2": ["C1–Ta1 1.952 → 2.030", "O2–Ta1 2.025 → 2.099", "O3–Ta1 2.124 → 2.195", "Hf3–C1 2.216 → 2.146", "O1–Ta1 2.012 → 2.073", "Hf4–O3 2.254 → 2.196"], "columns": "atom | place at x = 0, in Å from the defect's middle | move to x = 1, in Å | moments at x = 0 and 1, in μB | Bader charges likewise", "nearest_atoms": ["C1 | -0.27 -0.67 -0.66 | 0.00 -0.03 -0.03 | 0.00 0.01 | -1.85 -1.91", "Ta1 | 0.27 0.67 0.66 | -0.03 0.03 0.04 | 0.00 0.62 | 2.81 2.51", "O1 | 1.47 2.15 -0.01 | 0.02 0.04 -0.02 | 0.00 0.03 | -1.35 -1.35", "O2 | 1.99 -0.33 1.00 | 0.03 -0.03 0.01 | 0.00 0.02 | -1.34 -1.34", "O3 | -1.24 1.79 1.65 | -0.09 0.05 0.08 | 0.00 0.03 | -1.39 -1.41", "Hf1 | -1.86 -1.82 0.28 | 0.02 0.02 -0.01 | 0.00 0.01 | 2.65 2.62", "Hf2 | -1.43 0.28 -2.28 | 0.02 -0.01 0.01 | 0.00 0.02 | 2.66 2.63", "Hf3 | 0.70 -2.25 -1.86 | -0.01 0.03 0.01 | 0.00 0.04 | 2.69 2.63", "O4 | -0.76 -0.78 1.98 | -0.02 -0.02 0.01 | 0.00 0.01 | -1.39 -1.39", "O5 | 1.04 1.36 2.63 | -0.02 -0.01 -0.01 | 0.00 0.00 | -1.35 -1.36", "O6 | -0.85 1.87 -0.91 | -0.02 0.00 -0.01 | 0.00 0.01 | -1.39 -1.40", "O7 | -2.70 -1.19 -1.60 | -0.04 0.02 0.01 | 0.00 0.00 | -1.36 -1.36", "O8 | 0.11 -0.84 -3.37 | 0.01 0.00 -0.03 | 0.00 0.00 | -1.41 -1.41", "Hf4 | -2.35 0.29 2.91 | 0.01 0.00 0.00 | 0.00 0.02 | 2.77 2.76"]}, "curves_in_HSE06": {"columns": "x | Q in u½Å | the cell's energy in eV above its own minimum, of C_O–Ta_Hf(-1) | of C_O–Ta_Hf(-2). Brackets mark a point that the curve leaves out, as one charge's electrons are changing their state there or before it, and a dash one that wasn't obtained.", "points": ["-2.21 | -3.32 | 2.611 | –", "-1.65 | -2.47 | 1.409 | –", "-1.09 | -1.64 | 0.608 | –", "-0.54 | -0.81 | 0.144 | (0.609)", "0.00 | 0.00 | 0.000 | (0.363)", "0.25 | 0.37 | 0.030 | 0.218", "0.50 | 0.75 | 0.120 | 0.100", "0.75 | 1.12 | 0.269 | 0.026", "1.00 | 1.50 | 0.475 | 0.000", "1.59 | 2.38 | 1.176 | 0.145", "2.19 | 3.28 | 2.208 | 0.602", "2.81 | 4.22 | 3.590 | 1.400", "3.47 | 5.20 | 5.389 | 2.600"]}, "host_crystal": {"primitive_cell_Å": ["5.1136 0.0000 -0.0068", "0.0000 5.1816 0.0000", "-0.8647 0.0000 5.2237"], "supercell_matrix": [[-1, 2, -1], [1, 2, 1], [2, -1, -1]], "nearest_image_Å": 12.4, "means_over_directions_in_r²SCAN": {"optical_permittivity": 4.55, "static_permittivity": 17.6, "mean_longitudinal_optical_phonon_meV": 83}, "masses_of_one_band_and_valley_in_HSE06": {"electron": {"density_of_states": 1.6, "harmonic_mean": 1.3}, "hole": {"density_of_states": 3.1, "harmonic_mean": 2.7}}}, "notes_on_the_results": {"notes_with_values_in_HSE06_unless_they_name_another_method": ["In r²SCAN the level lies outside the gap, so one of the two charges would give up its carrier to a band."]}, "run_times": ["HSE06 relaxation and search for lower electronic states in our DFT code, 3 runs (144 atoms): 39 to 48 s each on one H100.", "HSE06 in our DFT code: both charges' relaxations, the points of both curves, and the searches for lower electronic states (144 atoms): 257 s on one H100.", "HSE06 relaxation of the perfect supercell, and band edges in the primitive cell, in our DFT code (144 atoms): 19 s on one H200.", "HSE06 electron–phonon couplings with the band edges in our DFT code (144 atoms): 178 s on one H100.", "DD-r²SCAN in our DFT code: both charges' relaxations, the points of both curves, and the searches for lower electronic states (144 atoms): 322 s on one H100.", "DD-r²SCAN relaxation of the perfect supercell, and band edges in the primitive cell, in our DFT code (144 atoms): 17 s on one H200.", "HISS in our DFT code: both charges' relaxations, the points of both curves, and the searches for lower electronic states (144 atoms): 365 s on one H100.", "HISS relaxation of the perfect supercell, and band edges in the primitive cell, in our DFT code (144 atoms): 49 s on one H200.", "r²SCAN in our DFT code: both charges' relaxations, the points of both curves, and the searches for lower electronic states (144 atoms): 1,270 s on 32 vCPUs (AMD EPYC 9755).", "r²SCAN relaxation of the perfect supercell, and band edges in the primitive cell, in our DFT code (144 atoms): 20 s on 32 vCPUs (AMD EPYC)."]}